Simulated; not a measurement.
{"formula": "K2Fe(SO4)2·6H2O", "space_group": "P2_1/c", "property": "magnetic ordering temperature, exchange couplings and magnons", "method": {"name": "r²SCAN+U (U = 2.5 eV on Fe) fit to collinear orders' energies, with a classical Monte Carlo", "program": "The DFT code and UppASD 6.0.2", "known_error": "On oxides and fluorides with a U it was mostly too low, and came within a quarter of the measured ordering temperature for 7 of 9 in our first test but only 1 of 11 in a second, where it gave 0.1 to 2 times the measured one, and it was far too high for a ferromagnetic iodide."}, "notes": ["These values belong to the calculated collinear order, which may well not be the real one, and another order would have others.", "The couplings are from the energies of collinear orders, with the relaxed crystal held. 13 runs were made, in cells of up to 124 atoms. The k-meshes have 8 to 20 points.", "The model leaves out anisotropy, which can hold a collinear order against a small gain.", "The Curie–Weiss temperature is much rougher than an ordering temperature, and can have the wrong sign where couplings compete.", "A coupling's neighbours are the number of such pairs that an atom of its first site has, on average.", "With the same couplings, quantum spins S would have mean-field and Curie–Weiss temperatures (S + 1)/S times as large as these classical ones.", "With a U the couplings and magnons may still be too strong. Classical spins order too low, which can hide that in the temperature.", "The remaining notes are on the crystal's structure and ground state.", "In our tests on oxides, the gap in r²SCAN with a U missed measured ones by 0.5 eV on average, and was about as often too wide as too narrow.", "r²SCAN+U can choose the wrong magnetic order, or give one to a crystal that really has none."], "caution": "Some of these results are doubtful; see the notes after them.", "structure": {"cell": {"a": 6.189, "b": 12.144, "c": 8.994, "beta": 103.89}, "sites": [["K", "4e", 0.3425, 0.1579, 0.6339], ["Fe", "2a", 0, 0, 0], ["H", "4e", -0.0781, 0.1036, 0.726], ["H", "4e", -0.0055, 0.1941, 0.8528], ["H", "4e", 0.099, 0.1245, 0.2578], ["H", "4e", 0.3377, 0.5628, 0.3939], ["H", "4e", 0.3327, 0.6471, 0.5267], ["H", "4e", 0.3262, 0.0894, 0.2234], ["S", "4e", 0.2768, 0.633, 0.0868], ["O", "4e", 0.0282, 0.1191, 0.8246], ["O", "4e", 0.0532, 0.669, 0.1017], ["O", "4e", 0.1761, 0.1162, 0.1755], ["O", "4e", 0.2583, 0.5735, 0.9413], ["O", "4e", 0.2987, 0.5703, 0.4933], ["O", "4e", 0.3801, 0.5586, 0.2157], ["O", "4e", 0.4239, 0.7306, 0.093]], "relaxed_in": "r²SCAN+U (U = 2.5 eV on Fe)", "starting_structure": "a measured one from the Crystallography Open Database"}, "values": {"curie_temperature_K": null, "mean_field_temperature_K": null, "curie_weiss_temperature_K": 0.036, "model_keeps_the_order": false, "magnon_bandwidth_meV": null, "mean_spins_with_what_they_induce_μB": {"Fe": 4.0}, "chief_couplings": [{"pair": "Fe–Fe", "distance_Å": 6.19, "neighbours": 2, "J_meV": 0.02}, {"pair": "Fe–Fe", "distance_Å": 7.56, "neighbours": 4, "J_meV": -0.01}, {"pair": "Fe–Fe", "distance_Å": 8.99, "neighbours": 2, "J_meV": 0.0}, {"pair": "Fe–Fe", "distance_Å": 9.06, "neighbours": 4, "J_meV": 0.0}]}, "ground_state": {"method": "r²SCAN+U", "program": "dft", "energy_above_hull_meV_per_atom": 0, "magnetic_order": "ferromagnetic", "kind_of_order_is_decided_in_this_method": false}, "notes_on_the_results": {"notes": ["They are fitted to E = −Σ J e·e over pairs of unit vectors, so a positive J favours parallel spins. There are 4 couplings, out to 9.1 Å, which take in those of longer bonds. The fit misses the energies by 0.00 meV per spin, where those energies span 0.06 meV per spin.", "All of one atom's couplings add up to: Fe +0.01 meV.", "Cooled in UppASD, the model ends in another collinear order, 0.02 meV per spin below this order. That gain is 83.5% of the cooled state's energy. In that state the Fe–Fe pairs at 7.56 Å that are parallel in this order have a mean cosine of −1.00, and the Fe–Fe pairs at 9.06 Å that are parallel in this order have a mean cosine of −1.00.", "In a classical Monte Carlo (UppASD) the cooled state orders at 0.14 K, against 0.22 K in mean field. Since that state isn't the collinear order that was calculated, neither of its temperatures is given as a value.", "The remaining notes are on the crystal's structure and ground state.", "The magnetic order is undecided, since the lowest states are too close to rank with confidence."]}, "run_times": {"this_property": ["r²SCAN+U single point, 13 runs (spin-polarised): from 16 s (62 atoms, 20 k-points) to 45 s (124 atoms, 8 k-points) on 16 vCPUs, summing to 6.7 min.", "UppASD, classical Heisenberg Monte Carlo temperature scan with the model's ground state (2 spins and 12 couplings per cell, supercells of some thousands of spins): 25 s on 16 vCPUs (AMD EPYC).", "Together these used 1.9 vCPU-hours."]}}